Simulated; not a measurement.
{"formula": "LaHfF7", "space_group": "P2_1", "property": "Bader charges", "method": {"name": "r²SCAN, with Bader's analysis of the density", "program": "our DFT code", "known_error": "In our tests on over 100 crystals, our DFT code's and VASP's mean charges of an element differed by 0.01 e in the median, and by about 0.3 e at most, in perchlorates, where our DFT code's match a calculation with all the electrons."}, "notes": ["A Bader charge is not an oxidation state: in a salt it's usually smaller, and in an alloy it also counts how the atoms share the space.", "Our own script averages the atoms' charges, and gives any maximum of the density on a bond between two like atoms of a non-metal or metalloid to those atoms.", "The values leave out spin–orbit coupling.", "The remaining notes are on the crystal's structure and ground state.", "The gap of a halide in r²SCAN is typically 25 to 35% too narrow, by our tests."], "structure": {"cell": {"a": 6.344, "b": 5.887, "c": 8.525, "beta": 102.42}, "sites": [["La", "2a", 0.159, 0, 0.1879], ["Hf", "2a", 0.3097, 0.0101, 0.7233], ["F", "2a", 0.0704, 0.7851, 0.7126], ["F", "2a", 0.063, 0.6757, 0.0294], ["F", "2a", 0.1035, 0.2719, 0.7071], ["F", "2a", 0.2638, 0.0006, 0.4841], ["F", "2a", 0.3539, 0.0195, 0.9629], ["F", "2a", 0.4584, 0.7428, 0.2702], ["F", "2a", 0.459, 0.2719, 0.257]], "relaxed_in": "r²SCAN", "starting_structure": "a calculated one from the Materials Project"}, "values": {"mean_charges_e": {"La": 2.44, "Hf": 2.94, "F": -0.77}, "mean_basin_volumes_Å3": {"La": 17.9, "Hf": 9.8, "F": 16.5}}, "ground_state": {"method": "r²SCAN", "program": "our DFT code", "energy_above_hull_meV_per_atom": 27, "magnetic_order": "none"}, "notes_on_the_results": {"notes": ["The basins leave out 8% of the cell, where the density is under 0.001 electrons per bohr³."]}, "run_times": {"this_property": ["Our DFT code, r²SCAN single point with Bader charges (18 atoms, 120 k-points): 16 s on 16 vCPUs (AMD EPYC)."]}}